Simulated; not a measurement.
{"formula": "YPd2Si2", "space_group": "I4/mmm", "property": "Bader charges", "method": {"name": "r²SCAN, with Bader's analysis of the density", "program": "our DFT code", "known_error": "In our tests on over 100 crystals, our DFT code's and VASP's mean charges of an element differed by 0.01 e in the median, and by about 0.3 e at most, in perchlorates, where our DFT code's match a calculation with all the electrons."}, "notes": ["A Bader charge is not an oxidation state: in a salt it's usually smaller, and in an alloy it also counts how the atoms share the space.", "Our own script averages the atoms' charges, and gives any maximum of the density on a bond between two like atoms of a non-metal or metalloid to those atoms.", "Electrons between the atoms, as in an electride, count as an atom's unless the density has a maximum there."], "structure": {"cell": {"a": 4.137, "c": 9.916}, "sites": [["Y", "2a", 0, 0, 0], ["Pd", "4d", 0, 0.5, 0.25], ["Si", "4e", 0, 0, 0.3827]], "relaxed_in": "r²SCAN", "starting_structure": "a calculated one from the Materials Project"}, "values": {"mean_charges_e": {"Y": 1.77, "Pd": -0.85, "Si": -0.04}, "mean_basin_volumes_Å3": {"Y": 15.1, "Pd": 19.0, "Si": 15.9}}, "ground_state": {"method": "r²SCAN", "program": "our DFT code", "energy_above_hull_meV_per_atom": 0, "magnetic_order": "none"}, "run_times": {"this_property": ["Our DFT code, r²SCAN single point with Bader charges (5 atoms, 1,125 k-points): 6 s on 4 vCPUs (AMD EPYC)."]}}